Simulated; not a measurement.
{"series": "Fe on Zn's site in ordered InGaZnO4, at each charge, as a scatterer of heat", "what_changes": "the charge", "about": "These values are gathered from the members' own records, and the series may have further members that aren't given here. A pair of members is compared in the methods that have both. The methods disagree on it if two put it in opposite orders, each by more than any stated margin, and it's otherwise too close to tell if one is within that margin. Signs are counted likewise. A percentage is null where the mean size is within the margin. Agreement between methods doesn't show that they're right.", "quantities": [{"quantity": "the thermal resistivity that 1e20 defects per cm³ add at 300 K, in m K/kW", "methods_and_checks": ["Each value is from VASP's force constants in that method, our T-matrix for one defect, and phono3py's Boltzmann equation, with our own sum over the three lowest branches. HSE06 and PBEsol take part of their force constants from r²SCAN, so the three aren't independent. Scattering by free carriers is left out, and for dopants that give them the measured added resistivity is typically four times r²SCAN's. For other impurities r²SCAN's is typically off by a factor of 1.6, either way. Both missed our pass mark of 1.5. Defects nearly always lower the conductivity, so the tally of signs says little here."], "members": [{"member": "a charge of +2", "r²SCAN": 7.29, "HSE06": 8.06, "PBEsol": 8.88}, {"member": "a charge of +1", "r²SCAN": 1.71, "HSE06": 1.67, "PBEsol": 1.72}], "agreement": {"all methods": {"on_each_member's_sign": {"agree": 2, "disagree": 0}, "on_each_pair's_order": {"agree": 1, "disagree": 0}}, "HSE06 against r²SCAN": {"on_each_member's_sign": {"agree": 2, "disagree": 0}, "on_each_pair's_order": {"agree": 1, "disagree": 0}, "mean_difference": 0.365, "mean_absolute_difference_as_percent_of_the_mean_size": 9.0, "mean_absolute_difference_in_changes_between_members_as_percent_of_their_mean_size": 14.5}, "PBEsol against r²SCAN": {"on_each_member's_sign": {"agree": 2, "disagree": 0}, "on_each_pair's_order": {"agree": 1, "disagree": 0}, "mean_difference": 0.8, "mean_absolute_difference_as_percent_of_the_mean_size": 17.8, "mean_absolute_difference_in_changes_between_members_as_percent_of_their_mean_size": 28.3}}}, {"quantity": "the fall in the conductivity, as a mean over directions, at 300 K with 1e20 defects per cm³, in per cent", "methods_and_checks": ["Each value is from VASP's force constants in that method, our T-matrix for one defect, and phono3py's Boltzmann equation, with our own sum over the three lowest branches. HSE06 and PBEsol take part of their force constants from r²SCAN, so the three aren't independent. Scattering by free carriers is left out, and for dopants that give them the measured added resistivity is typically four times r²SCAN's. For other impurities r²SCAN's is typically off by a factor of 1.6, either way. Both missed our pass mark of 1.5. Defects nearly always lower the conductivity, so the tally of signs says little here."], "members": [{"member": "a charge of +2", "r²SCAN": 15.2, "HSE06": 17.0, "PBEsol": 17.2}, {"member": "a charge of +1", "r²SCAN": 4.0, "HSE06": 4.1, "PBEsol": 3.9}], "agreement": {"margin": 1.0, "all methods": {"on_each_member's_sign": {"agree": 2, "disagree": 0}, "on_each_pair's_order": {"agree": 1, "disagree": 0}}, "HSE06 against r²SCAN": {"on_each_member's_sign": {"agree": 2, "disagree": 0}, "on_each_pair's_order": {"agree": 1, "disagree": 0}, "mean_difference": 0.95, "mean_absolute_difference_as_percent_of_the_mean_size": 9.9, "mean_absolute_difference_in_changes_between_members_as_percent_of_their_mean_size": 15.2}, "PBEsol against r²SCAN": {"on_each_member's_sign": {"agree": 2, "disagree": 0}, "on_each_pair's_order": {"agree": 1, "disagree": 0}, "mean_difference": 0.95, "mean_absolute_difference_as_percent_of_the_mean_size": 10.9, "mean_absolute_difference_in_changes_between_members_as_percent_of_their_mean_size": 18.8}}}, {"quantity": "the guest's mean stiffness against being moved alone, as a change in per cent from that of the atom that it replaces", "methods_and_checks": ["Each value is from VASP's force constants in that method, our T-matrix for one defect, and phono3py's Boltzmann equation, with our own sum over the three lowest branches. HSE06 and PBEsol take part of their force constants from r²SCAN, so the three aren't independent. Scattering by free carriers is left out, and for dopants that give them the measured added resistivity is typically four times r²SCAN's. For other impurities r²SCAN's is typically off by a factor of 1.6, either way. Both missed our pass mark of 1.5."], "members": [{"member": "a charge of +2", "r²SCAN": 115.0, "HSE06": 121.0, "PBEsol": 113.0}, {"member": "a charge of +1", "r²SCAN": 73.0, "HSE06": 78.0, "PBEsol": 66.0}], "agreement": {"margin": 2.0, "all methods": {"on_each_member's_sign": {"agree": 2, "disagree": 0}, "on_each_pair's_order": {"agree": 1, "disagree": 0}}, "HSE06 against r²SCAN": {"on_each_member's_sign": {"agree": 2, "disagree": 0}, "on_each_pair's_order": {"agree": 1, "disagree": 0}, "mean_difference": 5.5, "mean_absolute_difference_as_percent_of_the_mean_size": 5.9, "mean_absolute_difference_in_changes_between_members_as_percent_of_their_mean_size": 2.4}, "PBEsol against r²SCAN": {"on_each_member's_sign": {"agree": 2, "disagree": 0}, "on_each_pair's_order": {"agree": 1, "disagree": 0}, "mean_difference": -4.5, "mean_absolute_difference_as_percent_of_the_mean_size": 4.8, "mean_absolute_difference_in_changes_between_members_as_percent_of_their_mean_size": 11.9}}}]}